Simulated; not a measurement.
{"material": "CuAu(101) on MgGa₂O₄(001) (spinel structure)", "family": "metal films on oxides and halides", "design": {"metal": "CuAu(101)", "substrate": "MgGa2O4(001)"}, "interface": "CuAu(101) on MgGa₂O₄(001) (spinel structure)", "metal_structure": "L1₀", "model": "A clean film on a clean face, at 0 K. It is strained to a common cell with at least six of its atoms to a layer, and never to a smaller one or a multiple of that, even where the two lattices match, so it usually meets the face at many different sites. The work of adhesion is the work to part them, or twice the metal's surface energy if that is less. The contact angle follows from it by the Young–Dupré equation.", "method": "r²SCAN+rVV10 with PAW at 450 eV, in the DFT code. The learned potential PET-MAD searched for the face's reconstruction and the film's placing, and DFT relaxed the lowest that it found, with the ceramic's lower half held and the film's outer layers rigid. There is no dipole correction. Each material's crystal and surface energy, and an insulator's band edges, were calculated once beforehand, and aren't among this design's timed runs.", "check_against_measurements": {"summary": "The work of adhesion was compared with published wetting, mostly read at second hand (Harding 1970, Ogino 1973, Li 1992, Gladkikh 2015, and others). Nearly all is of liquid drops, whose works were divided by 0.78, the median ratio of the liquids' measured tensions to the calculated surface energies. On 46 pairs, changes were 0.73 J/m² off, against 0.84 for predicting none, but changes of substrate alone were no better than predicting none, and Fe, Co and Ni on silica came out about 1 J/m² too low. So the least change is supported only for a change of metal. A single contact angle, fitted to all pairs, does better, at 0.60. Pairs that reacted in the laboratory were left out, though some are allowed here, such as Ti on MgO. The angle was not scored, and the height and the barrier are unchecked. Three pairs that were found later, on Y₂O₃ and BaTiO₃, were missed by 0.4 to 0.6 J/m², and leave those figures nearly as they are. Only 16 of the listed crystals were compared, so the rest are unchecked, as are films of Sb, Bi and compounds.", "properties": {"work of adhesion": {"bar": "missed, with an error in a change of 0.73 J/m² where at most 0.45 was allowed, and 73% of signs right where 80% were needed", "least_change_taken_as_resolved": "0.8 J/m²"}}, "failed": {"a work of adhesion's change between two substrates": "an error in a change of 0.68 J/m², against a bar of 0.45 and 0.60 for predicting no change"}}, "known_limit": "The work to part is the strained film's, while the metal's surface energy is the unstrained one. The contact angle, the cap on the work of adhesion and any interface energy therefore mix the two, and may be biased where the strain changes the film's area by over 5%, as it does in this cell. The size of that bias wasn't calculated.", "warnings": ["This face is polar, so half of its outermost plane was moved to the slab's other side. A real one may be compensated otherwise.", "To fit the cell, the film is strained by over 7% in one direction, far more than a thick film would hold. The work to part is that strained film's, while the metal's surface energy, which sets the contact angle and caps the work of adhesion, is the unstrained one.", "The film is perfectly ordered, and none of its elements is let gather at a face. Its contact angle is only formal."], "work_of_adhesion_J_per_m2": 0.67, "work_to_part_J_per_m2": 0.67, "work_to_part_before_sides_relax_J_per_m2": 0.71, "work_to_part_by_PET_MAD_J_per_m2": 0.33, "given_back_as_sides_relax_J_per_m2": {"film": 0.01, "ceramic": 0.04}, "contact_angle_degrees": 122, "metal_surface_energy_J_per_m2": 1.41, "ceramic_surface_energy_mean_of_both_faces_J_per_m2": 1.37, "first_layer_above_highest_ceramic_atom_angstrom": 2.94, "first_layer_to_nearest_ceramic_atom": {"Au–Mg": {"least_angstrom": 2.99, "mean_angstrom": 3.63, "film_atoms": 6, "film_atoms_near_the_least": 2, "near_means_within_angstrom": 0.35}, "Au–O": {"least_angstrom": 2.6, "mean_angstrom": 2.9, "film_atoms": 6, "film_atoms_near_the_least": 4, "near_means_within_angstrom": 0.35}, "Au–Ga": {"least_angstrom": 2.8, "mean_angstrom": 3.32, "film_atoms": 6, "film_atoms_near_the_least": 2, "near_means_within_angstrom": 0.35}, "Cu–Mg": {"least_angstrom": 3.66, "mean_angstrom": 4.24, "film_atoms": 6, "film_atoms_near_the_least": 1, "near_means_within_angstrom": 0.35}, "Cu–O": {"least_angstrom": 3.37, "mean_angstrom": 3.67, "film_atoms": 6, "film_atoms_near_the_least": 4, "near_means_within_angstrom": 0.35}, "Cu–Ga": {"least_angstrom": 3.67, "mean_angstrom": 4.01, "film_atoms": 6, "film_atoms_near_the_least": 3, "near_means_within_angstrom": 0.35}}, "in_the_top_angstrom_of_a_cell_of_the_bare_face": "8 O, 3 Mg and 4 Ga", "area_angstrom2": 69.2, "film_principal_strains": [-0.0253, -0.0829], "angle_as_laid_between_film_shortest_in_plane_bond_and_face_shortest_repeat_degrees": 33.7, "k_mesh": [3, 3, 1], "electron_barrier_with_HSE06_edges_eV": 2.22, "ceramic_HSE06_gap_on_its_mesh_eV": 5.2, "barrier_range_over_the_middle_atoms_eV": 0.38, "barrier_definition": "The bulk's HSE06 conduction edge, lined up on the electrostatic potential at the slab's middle atoms, less the slab's r²SCAN+rVV10 Fermi level. The range is the span of those atoms' line-ups. That span is between single sites of a thin, relaxed slab, and isn't the mean's error. In 173 test designs the innermost atoms alone moved the mean by at most about 0.25 eV.", "bulk_HSE06_and_r2SCAN_edges_seconds_on_16_CPUs": 27, "crystals": ["CuAu is indexed in P4/mmm, with a = 2.845 Å, c = 3.533 Å, as DFT relaxed it. It started from the Crystallography Open Database's entry 9004223, which PET-MAD relaxed first."], "structure_relaxed_by_PET_MAD": {"cell_angstrom": [[5.883, 5.883, 0.0], [-5.883, 5.883, 0.0], [0.0, 0.0, 27.64]], "elements": ["Mg", "O", "O", "O", "O", "Ga", "Ga", "Ga", "Ga", "O", "O", "O", "O", "Mg", "Mg", "O", "O", "O", "O", "Ga", "Ga", "Ga", "Ga", "O", "O", "O", "O", "Mg", "Mg", "O", "O", "O", "O", "Ga", "Ga", "Ga", "Ga", "O", "O", "O", "O", "Mg", "Mg", "O", "O", "O", "O", "Ga", "Ga", "Ga", "Ga", "O", "O", "O", "O", "Mg", "Cu", "Cu", "Cu", "Cu", "Cu", "Cu", "Au", "Au", "Au", "Au", "Au", "Au", "Cu", "Cu", "Cu", "Cu", "Cu", "Cu", "Au", "Au", "Au", "Au", "Au", "Au", "Cu", "Cu", "Cu", "Cu", "Cu", "Cu", "Au", "Au", "Au", "Au", "Au", "Au", "Cu", "Cu", "Cu", "Cu", "Cu", "Cu", "Au", "Au", "Au", "Au", "Au", "Au"], "positions_angstrom": [[-1.439, 1.466, 5.757], [0.004, 5.614, 5.52], [-0.006, 11.727, 5.5], [0.004, 2.979, 5.5], [-0.006, 9.092, 5.522], [-1.426, 10.294, 5.784], [-1.409, 4.402, 5.764], [1.422, 4.412, 5.784], [1.407, 10.305, 5.764], [3.06, 5.731, 5.735], [-3.066, 5.73, 5.709], [2.822, 3.096, 5.731], [-2.819, 3.093, 5.712], [1.44, 1.476, 5.753], [-0.002, 7.354, 6.497], [1.621, 4.428, 7.716], [-4.273, 4.397, 7.688], [4.261, 4.395, 7.716], [-1.611, 4.428, 7.688], [-2.91, 8.828, 7.816], [2.905, 8.835, 7.774], [-2.906, 5.873, 7.773], [2.908, 5.879, 7.814], [-1.558, 7.348, 7.798], [4.197, 7.361, 7.781], [-4.199, 7.348, 7.779], [1.556, 7.36, 7.799], [-0.0, 10.296, 8.787], [-0.0, 4.412, 8.787], [-2.937, 8.606, 9.802], [2.932, 8.73, 9.762], [-2.938, 5.975, 9.766], [2.932, 6.097, 9.799], [-4.424, 7.323, 9.734], [1.453, 7.38, 9.781], [-1.458, 7.317, 9.785], [-1.467, 1.498, 9.742], [-0.022, 2.794, 9.877], [0.016, 8.687, 9.906], [0.019, 0.146, 9.885], [-0.026, 6.014, 9.934], [2.936, 5.868, 11.837], [-2.96, 4.407, 10.999], [-1.325, 7.482, 11.872], [-1.326, 1.38, 11.836], [1.324, 1.574, 11.836], [1.341, 7.254, 11.855], [0.016, 11.748, 11.836], [-0.012, 5.844, 11.888], [-0.017, 2.978, 11.813], [0.001, 8.881, 11.835], [1.394, 4.405, 12.047], [1.227, 10.304, 12.051], [-1.422, 10.308, 12.035], [-1.26, 4.395, 12.05], [2.929, 2.948, 11.84], [6.052, 9.919, 15.388], [3.13, 12.847, 15.379], [4.106, 7.953, 15.337], [1.201, 10.904, 15.338], [2.171, 6.051, 15.38], [-0.761, 8.955, 15.39], [3.64, 10.407, 14.466], [0.694, 13.364, 14.588], [1.65, 8.454, 14.449], [-1.27, 11.387, 14.583], [5.587, 12.375, 14.57], [2.639, 15.329, 14.74], [4.584, 11.383, 16.839], [1.643, 14.323, 16.996], [2.652, 9.44, 16.733], [-0.299, 12.373, 16.863], [0.702, 7.5, 16.842], [-2.234, 10.446, 17.002], [5.069, 8.957, 17.698], [2.165, 11.864, 17.701], [3.122, 7.02, 17.703], [0.228, 9.916, 17.7], [7.038, 10.931, 17.686], [4.138, 13.829, 17.69], [6.126, 9.88, 19.924], [3.185, 12.822, 19.924], [4.165, 7.919, 19.924], [1.224, 10.86, 19.924], [2.204, 5.958, 19.924], [-0.737, 8.899, 19.924], [3.675, 10.37, 19.924], [0.733, 13.312, 19.924], [1.714, 8.409, 19.924], [-1.228, 11.351, 19.924], [5.636, 12.331, 19.924], [2.694, 15.273, 19.924], [4.969, 11.037, 22.14], [2.027, 13.979, 22.14], [3.008, 9.076, 22.14], [0.066, 12.018, 22.14], [1.047, 7.115, 22.14], [-1.895, 10.057, 22.14], [5.459, 8.586, 22.14], [2.518, 11.528, 22.14], [3.498, 6.625, 22.14], [0.557, 9.566, 22.14], [7.42, 10.547, 22.14], [4.479, 13.489, 22.14]]}, "structure_relaxed_by_DFT": {"cell_angstrom": [[5.883, 5.883, 0.0], [-5.883, 5.883, 0.0], [0.0, 0.0, 27.64]], "elements": ["Mg", "O", "O", "O", "O", "Ga", "Ga", "Ga", "Ga", "O", "O", "O", "O", "Mg", "Mg", "O", "O", "O", "O", "Ga", "Ga", "Ga", "Ga", "O", "O", "O", "O", "Mg", "Mg", "O", "O", "O", "O", "Ga", "Ga", "Ga", "Ga", "O", "O", "O", "O", "Mg", "Mg", "O", "O", "O", "O", "Ga", "Ga", "Ga", "Ga", "O", "O", "O", "O", "Mg", "Cu", "Cu", "Cu", "Cu", "Cu", "Cu", "Au", "Au", "Au", "Au", "Au", "Au", "Cu", "Cu", "Cu", "Cu", "Cu", "Cu", "Au", "Au", "Au", "Au", "Au", "Au", "Cu", "Cu", "Cu", "Cu", "Cu", "Cu", "Au", "Au", "Au", "Au", "Au", "Au", "Cu", "Cu", "Cu", "Cu", "Cu", "Cu", "Au", "Au", "Au", "Au", "Au", "Au"], "positions_angstrom": [[-1.439, 1.466, 5.757], [0.004, 5.614, 5.52], [-0.006, 11.727, 5.5], [0.004, 2.979, 5.5], [-0.006, 9.092, 5.522], [-1.426, 10.294, 5.784], [-1.409, 4.402, 5.764], [1.422, 4.412, 5.784], [1.407, 10.305, 5.764], [3.06, 5.731, 5.735], [-3.066, 5.73, 5.709], [2.822, 3.096, 5.731], [-2.819, 3.093, 5.712], [1.44, 1.476, 5.753], [-0.002, 7.354, 6.497], [1.621, 4.428, 7.716], [-4.273, 4.397, 7.688], [4.261, 4.395, 7.716], [-1.611, 4.428, 7.688], [-2.91, 8.828, 7.816], [2.905, 8.835, 7.774], [-2.906, 5.873, 7.773], [2.908, 5.879, 7.814], [-1.558, 7.348, 7.798], [4.197, 7.361, 7.781], [-4.199, 7.348, 7.779], [1.556, 7.36, 7.799], [0.0, 10.296, 8.787], [0.0, 4.412, 8.787], [-2.942, 8.61, 9.789], [2.929, 8.735, 9.749], [-2.94, 5.971, 9.754], [2.93, 6.09, 9.783], [-4.426, 7.324, 9.738], [1.452, 7.379, 9.786], [-1.462, 7.317, 9.792], [-1.47, 1.498, 9.75], [-0.023, 2.797, 9.856], [0.011, 8.686, 9.879], [0.017, 0.147, 9.86], [-0.028, 6.01, 9.915], [2.932, 5.864, 11.813], [-2.964, 4.407, 10.997], [-1.329, 7.478, 11.831], [-1.333, 1.38, 11.792], [1.318, 1.574, 11.808], [1.339, 7.262, 11.819], [0.011, 11.745, 11.809], [-0.015, 5.846, 11.867], [-0.022, 2.984, 11.787], [-0.006, 8.888, 11.804], [1.389, 4.407, 12.019], [1.216, 10.306, 12.01], [-1.43, 10.308, 12.006], [-1.264, 4.397, 12.031], [2.926, 2.95, 11.827], [6.062, 9.898, 15.394], [3.144, 12.832, 15.374], [4.127, 7.936, 15.336], [1.22, 10.888, 15.334], [2.195, 6.033, 15.396], [-0.758, 8.933, 15.392], [3.662, 10.386, 14.441], [0.71, 13.345, 14.585], [1.672, 8.439, 14.47], [-1.248, 11.365, 14.585], [5.61, 12.361, 14.585], [2.647, 15.32, 14.741], [4.581, 11.356, 16.84], [1.654, 14.309, 16.992], [2.678, 9.44, 16.732], [-0.289, 12.36, 16.864], [0.718, 7.491, 16.87], [-2.222, 10.437, 17.006], [5.086, 8.94, 17.688], [2.171, 11.858, 17.685], [3.134, 7.012, 17.692], [0.238, 9.909, 17.682], [7.043, 10.922, 17.675], [4.147, 13.818, 17.678], [6.122, 9.886, 19.901], [3.18, 12.827, 19.901], [4.161, 7.924, 19.901], [1.219, 10.866, 19.901], [2.2, 5.964, 19.901], [-0.742, 8.905, 19.901], [3.67, 10.376, 19.901], [0.729, 13.317, 19.901], [1.709, 8.415, 19.901], [-1.232, 11.356, 19.901], [5.632, 12.337, 19.901], [2.69, 15.278, 19.901], [4.964, 11.043, 22.117], [2.023, 13.984, 22.117], [3.004, 9.082, 22.117], [0.062, 12.023, 22.117], [1.042, 7.121, 22.117], [-1.899, 10.062, 22.117], [5.455, 8.592, 22.117], [2.513, 11.533, 22.117], [3.494, 6.63, 22.117], [0.552, 9.572, 22.117], [7.416, 10.553, 22.117], [4.474, 13.494, 22.117]]}, "run_times": ["search of a film's placings with PET-MAD (104 atoms): 163 s on 16 vCPUs (AMD EPYC).", "r²SCAN+rVV10 relaxation of a slab, 5 runs (48 to 104 atoms): 37 to 179 s each on 16 vCPUs (AMD EPYC).", "r²SCAN+rVV10 levels of a slab (104 atoms): 96 s on 16 vCPUs (AMD EPYC)."]}